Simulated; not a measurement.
{"formula": "TaPd", "space_group": "P4/nmm", "property": "surface energy and work function", "of": {"face": "(1 0 0)", "termination": "TaPd, with TaPd at 1.64 Å beneath it as cut"}, "method": {"name": "r²SCAN on a slab", "program": "dft", "known_error": "In our r²SCAN tests, work functions were 0.2 eV too low on average and up to 0.7 (37 faces of 16 crystals), and five elements' mean surface energies within 21% of measurement; compounds' are untested."}, "notes": ["The surface stress is rough: in our test on one face of a metal, it went from 0.8 to 1.9 N/m with the mesh and the thickness.", "The slab is bare and stoichiometric. A learned potential (PET-OMat) chose its cut and starting positions, from which r²SCAN relaxed it. A reconstruction may have been missed, and no other thickness was tried.", "The values leave out spin–orbit coupling."], "structure": {"origin_choice": 2, "cell": {"a": 3.287, "c": 6.068}, "sites": [["Ta", "2c", 0.25, 0.25, 0.1446], ["Pd", "2c", 0.25, 0.25, 0.6307]], "relaxed_in": "r²SCAN", "starting_structure": "a calculated one from the Materials Project", "slab": {"atoms": 20, "thickness_A": 16.4, "surface_cell": {"a": 3.29, "b": 6.07, "gamma": 90.0}}}, "values": {"surface_energy_J_per_m2": 2.7, "work_function_eV": 4.02, "tensile_surface_stress_averaged_over_directions_N_per_m": 2.4, "outer_atoms_move_out_from_slab_middle_A": {"Ta": -0.19, "Pd": 0.0}}, "ground_state": {"method": "r²SCAN", "program": "dft", "energy_above_hull_meV_per_atom": 0, "magnetic_order": "none"}, "notes_on_the_results": {"notes": ["The cut breaks 20.1 Ta–Pd (2.69 Å), 20.1 Ta–Ta (2.91 to 3.29 Å) and 10.0 Pd–Pd (2.81 Å) bonds per nm², for the two new faces together."]}, "run_times": {"this_property": ["The learned potential PET-OMat, first guess at the structure, which DFT may not use (4 atoms): 9 s on 4 vCPUs (AMD EPYC).", "The learned potential PET-OMat, screening and relaxations of candidate slabs, 3 runs (at most 112 atoms): from 21 s (1 face) to 70 s (14 faces) on 16 vCPUs (AMD EPYC), summing to 2.0 min.", "r²SCAN relaxation in a fixed cell, 3 runs (cell with vacuum): from 22 s (12 atoms, 121 k-points, 3 steps) to 58 s (20 atoms, 66 k-points, 5 steps) on 16 vCPUs, summing to 2.3 min.", "r²SCAN single point, 4 runs: from 8 s (4 atoms, 3,179 k-points) to 22 s (4 atoms, 3,128 k-points) on 4 vCPUs (AMD EPYC), summing to 67 s.", "r²SCAN single point, 2 runs (20 atoms, cell with vacuum): 23 s (136 k-points) and 28 s (153 k-points) on 16 vCPUs (AMD EPYC).", "Together these used 87 vCPU-minutes.", "These runs were for 3 cuts of its faces together."]}}